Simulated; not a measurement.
{"formula": "Ba2InNbO6", "space_group": "Fm-3m", "property": "band gap", "method": {"name": "HSE06, without phonons or spin–orbit coupling, but for the values that name the coupling", "program": "dft", "known_error": "In our tests on 35 oxides of early transition metals to which it gave over 4 eV, HSE06's gap was always wider than the measured one, mostly an edge of absorption, by 1.0 eV on average."}, "values": {"band_gap_eV": 5.12, "gap_type": "indirect", "valence_top_at": "Γ", "conduction_bottom_at": "X", "least_direct_gap_eV": 5.17, "least_direct_gap_at": "X", "band_gap_with_spin_orbit_eV": 5.12}, "structure": {"cell": {"a": 8.307}, "sites": [["Ba", "8c", 0.25, 0.25, 0.25], ["In", "4a", 0, 0, 0], ["Nb", "4b", 0.5, 0.5, 0.5], ["O", "24e", 0.2603, 0, 0]], "relaxed_in": "r²SCAN", "starting_structure": "a calculated one from the Materials Project"}, "ground_state": {"method": "r²SCAN", "program": "dft", "energy_above_hull_meV_per_atom": 0, "band_gap_eV": 4.04, "magnetic_order": "none"}, "notes_on_the_results": {"notes": ["Spin–orbit coupling doesn't change the gap in r²SCAN on this structure, and so is taken not to change HSE06's."]}, "run_times": {"this_property": ["HSE06 single point (10 atoms, 4×4×4 k-mesh): 24 s on 16 vCPUs (Intel Xeon).", "r²SCAN+SOC single point with band energies (10 atoms, 4×4×4 k-mesh, with a search for the band edges): 20 s on 16 vCPUs (AMD EPYC).", "Together these used 12 vCPU-minutes.", "Of these, the runs added for a study of the band edges with spin–orbit coupling used 5.3 vCPU-minutes."]}}